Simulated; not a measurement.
{"formula": "VRuAu", "space_group": "P4/nmm", "property": "relaxed structure and formation energy", "method": {"name": "r²SCAN", "program": "dft", "known_error": "On alloys and other crystals with few anions or none in our tests, it missed measured formation enthalpies by 0.05 eV per atom and volumes by 1.5% on average. Its competing phases and elements may have used any of our builds. Put on one zero, their energies agreed within 0.13 meV per atom in nine of ten, but about one magnetic run in fifty ended in another state."}, "notes": ["A learned potential took the relaxation's first steps, and DFT finished it. No distortion of lower symmetry was looked for, except any that an order of spins or orbitals brings, so the crystal may be unstable against one.", "The values with spin–orbit coupling rest on a further run, with no atom moved. All the others leave it out.", "The hull is built from a list of measured and predicted phases of these elements, in the same method. Most of those were relaxed by a learned potential and then loosely by DFT, which in a few left the potential's cell as it was.", "In our tests the cohesive energies of 22 transition metals missed by 0.4 eV per atom on average, and a compound carries its elements' errors in proportion.", "The states at the Fermi level are averaged over about 0.1 eV.", "The formation energy is relative to bcc V, hcp Ru and fcc Au.", "Our list of phases has no other structure of this formula, so none was compared."], "values": {"formation_energy_eV_per_atom": -0.149, "energy_above_hull_meV_per_atom": 76, "cohesive_energy_eV_per_atom": 4.95, "band_gap_eV": 0.0, "states_at_fermi_level_per_eV_per_atom": 0.49, "unenhanced_sommerfeld_coefficient_mJ_per_K2_per_mol_of_atoms": 1.15, "density_g_per_cm3": 13.02, "volume_Å3_per_atom": 14.84, "magnetic_order": "none", "formation_energy_with_spin_orbit_eV_per_atom": -0.153, "band_gap_with_spin_orbit_eV": 0.0, "states_at_fermi_level_with_spin_orbit_per_eV_per_atom": 0.5, "dimensions_of_bonding": 3, "is_polar": false, "nearest_neighbours_Å": {"V–Ru": 2.47, "Au–Au": 2.89}, "neighbours": {"V": "5 Ru (4 at 2.47 and 1 at 2.86 Å) and 8 V (4 at 2.60 and 4 at 2.96 Å)", "Ru": "5 V (4 at 2.47 and 1 at 2.86 Å), 4 Au at 2.90 Å and 4 Ru at 2.96 Å", "Au": "8 Au (4 at 2.89 and 4 at 2.96 Å) and 4 Ru at 2.90 Å"}, "shortest_distances_of_other_pairs_Å": {"V–Au": 3.32}, "lowest_mixture_of_other_formulas": [{"formula": "V3Ru5", "space_group": "Pbam", "share_of_atoms": 0.5, "formation_energy_eV_per_atom": -0.29, "structure_is_by_analogy": true}, {"formula": "VAu3", "space_group": "P4/mmm", "share_of_atoms": 0.444, "formation_energy_eV_per_atom": -0.134, "structure_is_from": "Alexandria"}, {"formula": "V5Ru3", "space_group": "Cmmm", "share_of_atoms": 0.056, "formation_energy_eV_per_atom": -0.367, "structure_is_from": "Alexandria"}], "energy_above_that_mixture_meV_per_atom": 76}, "structure": {"origin_choice": 2, "cell": {"a": 2.955, "c": 10.193}, "sites": [["V", "2c", 0.25, 0.25, 0.0757], ["Ru", "2c", 0.25, 0.25, 0.7954], ["Au", "2c", 0.25, 0.25, 0.4018]], "relaxed_in": "r²SCAN", "before_relaxation": {"source": "a calculated one from the Alexandria database", "space_group": "P4/nmm", "origin_choice": 2, "cell": {"a": 2.995, "c": 10.19}, "sites": [["V", "2c", 0.25, 0.25, 0.0755], ["Ru", "2c", 0.25, 0.25, 0.7954], ["Au", "2c", 0.25, 0.25, 0.4014]]}}, "notes_on_the_results": {"notes": ["No lower state came from starting with parallel or opposed spins."]}, "run_times": {"relaxation_and_ground_state": ["The learned potential PET-OMat, first guess at the structure, which DFT may not use (6 atoms): 10 s on 4 vCPUs (AMD EPYC).", "r²SCAN single point, 10 runs: from 7 s (6 atoms, 484 k-points, light settings) to 31 s (12 atoms, 242 k-points, spin-polarised, light settings) on 4 vCPUs (AMD EPYC), summing to 2.5 min.", "r²SCAN single point, 2 runs (12 atoms, 256 k-points, spin-polarised, light settings): 15 to 18 s each on 16 vCPUs (AMD EPYC).", "r²SCAN relaxation (6 atoms, 400 k-points, 6 steps): 13 s on 4 vCPUs (AMD EPYC).", "r²SCAN relaxation (6 atoms, 972 k-points, 4 steps): 8 s on 16 vCPUs (AMD EPYC).", "r²SCAN single point with band energies (6 atoms, 484 k-points, bands at 241 k-points): 18 s on 4 vCPUs (AMD EPYC).", "r²SCAN single point with density of states (6 atoms, 200 k-points, 1,600-point k-mesh for the density of states): 14 s on 4 vCPUs (AMD EPYC).", "r²SCAN+SOC single point with density of states (6 atoms, 200 k-points, 1,600-point k-mesh for the density of states): 16 s on 16 vCPUs (AMD EPYC).", "Together these used 29 vCPU-minutes."]}}